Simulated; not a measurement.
{"formula": "Mn2WSe4", "space_group": "P1", "property": "magnetic moments under pressure", "method": {"name": "r²SCAN, from cells of slightly less and more volume with the shape and atoms relaxed, at 0 K", "program": "dft", "known_error": "In our tests of r²SCAN on three strongly magnetic metals, the net moment's fall with pressure was within 12% of the measured one in two of them, but three times too small in YFe₂, and in 29 crystals whose d ln m/d ln V was 1 or more, another meta-GGA found no magnetic order in half, and typically differed by a factor of two in the rest."}, "notes": ["The values leave out spin–orbit coupling.", "The remaining notes are on the crystal's structure and ground state.", "Without a U, r²SCAN can turn an insulating sulfide or selenide with moments into a metal, as r²SCAN did GaV₄S₈ in our tests, though most such metals had no gap in HSE06 either.", "r²SCAN can give a metal moments that are too large, or that the real one lacks, and can choose the wrong order."], "caution": "The crystal's structure or ground state is in some doubt; see the notes after the results.", "values": {"log_moment_slope_with_log_volume": 0.69, "hydrostatic_bulk_modulus_GPa": 34.1}, "structure": {"cell": {"a": 6.635, "b": 6.752, "c": 6.89, "alpha": 93.03, "beta": 92.02, "gamma": 94.26}, "sites": [["W", "1a", 0, 0, 0], ["W", "1a", 0.3007, 0.8087, 0.8709], ["Mn", "1a", 0.1019, 0.4368, 0.8191], ["Mn", "1a", 0.1435, 0.6932, 0.204], ["Mn", "1a", 0.7529, 0.6444, 0.9686], ["Mn", "1a", 0.9484, 0.7898, 0.6232], ["Se", "1a", 0.1716, 0.0956, 0.6804], ["Se", "1a", 0.2639, 0.6111, 0.5491], ["Se", "1a", 0.3337, 0.0119, 0.1944], ["Se", "1a", 0.4065, 0.5049, 0.0445], ["Se", "1a", 0.6727, 0.9599, 0.7915], ["Se", "1a", 0.7755, 0.4639, 0.6478], ["Se", "1a", 0.8236, 0.8523, 0.2816], ["Se", "1a", 0.9323, 0.3676, 0.1273]], "relaxed_in": "r²SCAN", "starting_structure": "a guess, made by putting other elements into a known structure and scaling its cell"}, "ground_state": {"method": "r²SCAN", "program": "dft", "energy_above_hull_meV_per_atom": 258, "magnetic_order": "antiferromagnetic"}, "notes_on_the_results": {"notes": ["With 2% less and more volume (steps of 0.02 in ln V), and the shape and atoms relaxed, in the same magnetic order, the pressure changes by +0.72 and −0.64 GPa, which is a bulk modulus of 34.1 GPa. Each 1% of volume changes a by 0.31%, b by 0.32% and c by 0.37%, and the angles too.", "The integral of the spin density's size, which is 1.18 μB per atom, changes by −1.40% when squeezed and by +1.34% when stretched, so d ln m/d ln V is 0.69.", "The remaining notes are on the crystal's structure and ground state.", "Against the structure on which the magnetic orders were first compared, the lowest one's relaxation strains the crystal by up to 1.4% and shifts atoms by up to 0.10 Å."]}, "run_times": {"this_property": ["r²SCAN relaxation in a fixed cell, 9 runs (28 atoms, 160 k-points, spin-polarised): from 2.3 min (1 step) to 5.8 min (7 steps) on 16 vCPUs (AMD EPYC), summing to 38 min."]}}